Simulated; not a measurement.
{"film": "amorphous In–Ti oxide (In:Ti = 5:1)", "defect": "one added H", "series": "Added H atoms in amorphous In–Ti oxide (In:Ti = 5:1), from site to site", "method": "Plane-wave PAW DFT in our DFT code, at the one k-point (¼, ¼, ¼) and at the film's own fixed lattice. r²SCAN found the structures, with the middle of a smooth cutoff at 330 eV in the searches and then at 540 eV. HSE06, DD-PBE0 and HISS are single points at those structures, at 510 eV. DD-PBE0 has 1/ε∞ = 0.24 of exact exchange, by the film's calculated ε∞, and HISS is a double range-separated hybrid. An even number of electrons was relaxed without spin, and then tested for a lower magnetic state in r²SCAN, but in the hybrids' single points only at saddles with a narrow gap, and where Ti has about a fifth or more of r²SCAN's highest filled level. \"HSE06, relaxed\" is no single point, but has each structure converged again in HSE06. At each charge DFT relaxed starting structures about the site, and for a full shell that stayed there a learned potential proposed more. The lowest form at the site was taken, which needn't be the lowest in the cell. Where hops were searched, it then settled, step by step, into any lower minimum that it reaches with its electrons kept, either over less than 0.2 eV or, if that minimum is no hop away, by a way no higher than its lowest hop. Values are for the settled form unless they say otherwise. No search was made for single electrons on one or two Ti ions, which r²SCAN may not hold. H was searched throughout one sphere, of radius 3.5 Å about an O, so its forms lie at different places. At +1 it's a hydroxyl. At −1 it was searched as H⁻ on metal, and separately as a hydroxyl beside two electrons that metals trap within 4.2 Å of the H, and a level takes the lower of those in each method unless it says otherwise. That second search mostly began by drawing two metals together as the O between them made way, or by making room for a lone pair on any Sn, Sb or Ge. It had no learned potential, hops or settling, so how fast its form arises is unknown, and charge 0 wasn't started from it. A hop moves an O or H by over 1.5 Å to another site, or changes what an H is bonded to. It keeps any trapped electrons at every minimum and saddle on its way, and in r²SCAN has a barrier back of at least 0.15 eV. Its barrier is r²SCAN's highest saddle over the start, with no zero-point energy or correction for images. Where it has several, those within 0.1 eV of that one were tested too, and some lower ones, as where its prefactor is large. Its rate adds the waiting time over any of them that lengthens the wait by a quarter or more in some method. An untested one may still be the slowest. A rate is along that one way, and counts no time in any minimum but the start. A hop's end may fall further. A single hop may be undone, so these aren't the activation energies of diffusion. Climbing-image nudged elastic bands (NEBs) ran towards the likeliest neighbouring minima. A saddle was sought at each hump, and any that converged was relaxed down both sides, until saddles, or NEBs with no hump, joined the two ends, or a few rounds had run. The lowest hops found are given, with each sort of end in turn. Rates are from harmonic transition-state theory with quantum modes and no thermal expansion, times Skodje and Truhlar's tunnelling factor for a parabolic barrier. A prefactor is one saddle's rate divided by exp(−barrier/kT), so it includes the zero-point energy, which the barrier leaves out. Every method's rate has r²SCAN's prefactor, in which any other mode within 15 cm⁻¹ of zero counts as 15. The modes are the whole cell's, at the lower cutoff. Structures and charges are r²SCAN's. A metal counts as bonded to O and to H within 2.65 and 2.45 Å for In and 2.55 and 2.3 Å for Ti. A bond to O is broken or made if it passes that by 0.15 Å on both sides. Coordinates are in Å from the O, the vacant site, the H or the middle of two H.", "film's_making": "The film is modelled by 6 cubic and periodic cells of 155 atoms, with no surface and no hydrogen of their own. They're fully oxidised (In at +3, Ti at +4), so no cation dopes them, and they have no carriers. A learned potential cooled each from a melt, at 30 K/ps from 1,900 to 700 K, at no pressure. Its cations began mixed at random, and cells so small can't show whether they would separate. 1 more of this film's cells was dropped for beginning to crystallise. r²SCAN relaxed the cells to zero pressure, though a cube keeps a shear stress, mostly of 1 to 2 GPa, and aged them: it put a vacancy (neutral, and +2) or a proton at each O, or a hydride beside each metal atom, relaxed, undid that and relaxed again, and kept forms that were over 0.04 eV lower with no O–O or metal–metal bond. A wider search can still find lower ones. A sputtered or ALD film isn't made so, and its structure may differ.", "known_errors": "A random sample of defects was repeated, across some tens of amorphous oxides of In or Sn with various other cations. At the same structures, 55 r²SCAN barriers differed in VASP by 0.04 eV (root mean square; 5% of their mean). Against the RPA at the same structures, 227 barriers differed by 14% of their mean in r²SCAN, 8% in HSE06, 7% in DD-PBE0 and 18% in HISS (root mean squares). On average r²SCAN's were 7% lower, and HISS's 7% higher. The following tests are of the same methods in amorphous In–Ga–Zn oxides, and not in this film. At 34 sites r²SCAN's search was repeated with twice the effort and another seed. Of their 50 lowest barriers, 37 stayed within 0.05 eV. The rest moved by a median of 24%, and three several-fold, mostly as the defect began in another form. At the full cutoff and with opposite finite differences, 12 hops' r²SCAN prefactors moved by 0.08 of a decade (root mean square; 20%), but the harmonic approximation itself wasn't tested. Converged again in cells eight times as large, in r²SCAN at the lower cutoff, 61 barriers moved by 0.10 eV (root mean square; 12% of their mean), and most where the defect rearranges the film widely. Nine more had saddles whose filled level lay over r²SCAN's conduction edge or within 0.3 eV of it, and at least four of those ionised. Even with their electrons kept at the defect, the nine fell by 25% on average (17% in HSE06 at those structures), and two by over 75%. ", "lab_check": "Nothing that this method gives for defects in this film has been checked against measurements. Against six measured amorphous oxides with Sn or Mg, HSE06's gaps were on average 31% too narrow, and HISS's and DD-PBE0's 12 and 15% off (root mean squares). What follows is of the same method in oxides of In, Ga and Zn alone. We found no measurement of single hops in a film, or of H⁻'s, so only H⁺'s long-range diffusion was tested. For H⁺ in crystalline In₂O₃, HSE06's diffusivity at 450 °C was 6 times the measured one, within our bar of 30 times, but its activation energy was 44% (0.21 eV) too high, which misses our bar of 25%. In amorphous InGaZnO₄, HSE06's diffusivity (a geometric mean of eight cells) was off from four measured ones by a factor of 12 (from the logarithms' root mean square), within the bar of 30, being about 12 times too low at 100 °C and 19 times too high at 400. Its activation energy was 54% (0.44 eV) over the slope through those four, which misses the bar of 25%, and the other methods' were 46 to 68% over. The search was widened after the first comparison, in which HSE06 had a factor of 14 and 61%. The four are from one study, by way of a later paper's figure, of films rich in H whose ratio we took to be 1:1:1, and don't lie on one line: deuterium's slope up to 200 °C is 0.89 eV, and H's from 300 °C is 1.29. In crystalline ZnO, where we set no bar as measured slopes disagree, HSE06's diffusivity at 300 °C was about 85 times two measured ones, which traps may lower. Models of films' anneals and transistors' drift that were built on like calculations have missed their tests against measurements.", "cell": {"atoms": "In50 Ti10 O95", "side_Å": 12.6, "film's_density_g/cm³": 6.37}, "site": "cell 4, site 86, an O that was chosen at random, apart from its cell's others", "charges": [{"charge": "+1", "start": {"hydrogen_is": "a hydroxyl", "hydrogen": [{"nearest_O_Å": 0.994, "next_O_Å": 1.82, "between_those_O_Å": 2.79, "nearest_O's_metals": "In at 2.15 Å (6 O), In at 2.23 Å (6 O), In at 2.32 Å (6 O)", "Bader_charge_e": 0.61}]}, "search": "17 relaxations at neighbouring places, 23 NEBs and 27 saddles", "hops": [{"hop": "the proton moves to another O", "saddles_on_the_way": 1, "H_moves_Å": [0.73], "film's_change": {"furthest_move": "In by 0.17 Å"}, "saddle": {"its_unstable_mode_moves_most": "H", "hydrogen": [{"nearest_O_Å": 1.229, "next_O_Å": 1.25, "between_those_O_Å": 2.47, "nearest_O's_metals": "In at 2.11 Å (6 O), In at 2.20 Å (6 O), In at 2.26 Å (6 O)", "Bader_charge_e": 0.6}], "atoms_within_3.5_Å_of_the_moving_H_xyz": "H 0.00 0.00 0.00; O -1.13 0.30 -0.37; O 1.11 -0.26 0.52; In -1.92 0.01 1.56; In 1.31 1.66 1.45; In 1.98 -1.15 -1.27; O 0.92 0.20 -2.47; O -0.93 1.94 1.81; O 0.87 2.70 -0.31; In -1.43 2.54 -0.25; In -1.47 0.18 -2.55; O -0.30 -0.89 2.87; In 1.33 -2.20 1.91; O 0.59 -2.76 -1.56", "imaginary_wavenumber_cm⁻¹": 973}, "end": {"hydrogen_is": "a hydroxyl", "hydrogen": [{"nearest_O_Å": 1.003, "next_O_Å": 1.74, "between_those_O_Å": 2.74, "nearest_O's_metals": "In at 2.19 Å (5 O), In at 2.22 Å (6 O), In at 2.50 Å (7 O)", "Bader_charge_e": 0.6}]}, "end_over_the_start_eV": {"r²SCAN": 0.0, "HSE06": 0.01, "DD-PBE0": 0.01, "HISS": 0.02, "HSE06, relaxed": 0.01}, "barrier_eV": {"r²SCAN": 0.18, "HSE06": 0.21, "DD-PBE0": 0.21, "HISS": 0.28, "HSE06, relaxed": 0.22}, "barrier's_range_across_methods": {"eV": 0.11, "percent_of_their_mean": 49}, "zero-point_change_eV": -0.12, "rates": {"100 °C": {"prefactor_THz": 240.0, "log10_of_the_rate_per_second": {"HSE06": 11.5, "DD-PBE0": 11.5, "HISS": 10.5, "HSE06, relaxed": 11.4}, "range_in_decades": 1.0, "H's_rate_over_D's": 3.6}, "250 °C": {"prefactor_THz": 78.0, "log10_of_the_rate_per_second": {"HISS": 11.1, "HSE06, relaxed": 11.8}, "range_in_decades": 0.6, "H's_rate_over_D's": 2.6}, "400 °C": {"prefactor_THz": 44.0, "log10_of_the_rate_per_second": {"HISS": 11.5}, "H's_rate_over_D's": 2.1}}, "notes": ["No rate is given where the highest saddle counted, with its zero-point energy, is under 2kT, or where it would pass kT/h, as the theory then fails."]}, {"hop": "the proton moves to another O", "saddles_on_the_way": 2, "at_the_highest": "H turns on its O", "H_moves_Å": [3.16], "film's_change": {"furthest_move": "O by 0.37 Å", "bonds_broken": "1 In–O", "bonds_made": "1 In–O"}, "saddle": {"its_unstable_mode_moves_most": "H", "hydrogen": [{"nearest_O_Å": 0.967, "next_O_Å": 2.33, "between_those_O_Å": 2.87, "nearest_O's_metals": "In at 2.15 Å (6 O), In at 2.27 Å (6 O), In at 2.35 Å (6 O)", "Bader_charge_e": 0.54}], "atoms_within_3.5_Å_of_the_moving_H_xyz": "H 0.00 0.00 0.00; O 0.76 0.57 0.19; In 0.73 0.59 -2.08; O 0.32 -1.45 -1.80; In 0.34 0.36 2.29; O -1.79 0.31 1.58; In -2.45 -0.40 -0.34; O -1.46 0.93 -1.86; O -0.24 -1.63 2.52; In 0.73 2.92 0.38; O -1.53 -2.60 0.38; O -1.35 3.02 -0.12; O 1.11 2.73 -1.74; In 0.37 -3.26 1.17", "imaginary_wavenumber_cm⁻¹": 425}, "end": {"hydrogen_is": "a hydroxyl", "hydrogen": [{"nearest_O_Å": 0.981, "next_O_Å": 1.86, "between_those_O_Å": 2.64, "nearest_O's_metals": "Ti at 2.15 Å (5 O), In at 2.22 Å (6 O), In at 2.37 Å (6 O)", "Bader_charge_e": 0.59}]}, "end_over_the_start_eV": {"r²SCAN": 0.54, "HSE06": 0.51, "DD-PBE0": 0.52, "HISS": 0.51, "HSE06, relaxed": 0.49}, "barrier_eV": {"r²SCAN": 0.76, "HSE06": 0.76, "DD-PBE0": 0.76, "HISS": 0.76, "HSE06, relaxed": 0.75}, "barrier's_range_across_methods": {"eV": 0.01, "percent_of_their_mean": 1}, "zero-point_change_eV": -0.02, "other_saddles_that_slow_it": [{"over_r²SCAN's_highest_eV": {"r²SCAN": -0.02, "HSE06": -0.06, "DD-PBE0": -0.05, "HISS": -0.04}, "imaginary_wavenumber_cm⁻¹": 874, "zero-point_change_eV": -0.1, "prefactor_THz": {"100 °C": 330.0, "250 °C": 120.0, "400 °C": 72.0}}], "rates": {"100 °C": {"prefactor_THz": 38.0, "log10_of_the_rate_per_second": {"r²SCAN": 3.3, "HSE06": 3.3, "DD-PBE0": 3.3, "HISS": 3.3, "HSE06, relaxed": 3.4}, "range_in_decades": 0.1, "H's_rate_over_D's": 1.5}, "250 °C": {"prefactor_THz": 39.0, "log10_of_the_rate_per_second": {"r²SCAN": 6.2, "HSE06": 6.2, "DD-PBE0": 6.2, "HISS": 6.2, "HSE06, relaxed": 6.3}, "range_in_decades": 0.1, "H's_rate_over_D's": 1.5}, "400 °C": {"prefactor_THz": 40.0, "log10_of_the_rate_per_second": {"r²SCAN": 7.8, "HSE06": 7.8, "DD-PBE0": 7.8, "HISS": 7.8, "HSE06, relaxed": 7.9}, "range_in_decades": 0.1, "H's_rate_over_D's": 1.5}}, "notes": ["Its rates, and H's over D's (in r²SCAN), count the other saddle given too, while the barrier and the prefactor beside them are those of r²SCAN's highest alone. A height over it is from single points at both saddles, as the search left them, with spin tested only at a narrow gap. Relaxed HSE06 takes HSE06's."]}, {"hop": "the proton moves to another O", "saddles_on_the_way": 1, "H_moves_Å": [2.44], "film's_change": {"furthest_move": "O by 0.49 Å", "bonds_made": "1 In–O"}, "saddle": {"its_unstable_mode_moves_most": "H", "hydrogen": [{"nearest_O_Å": 1.22, "next_O_Å": 1.26, "between_those_O_Å": 2.4, "nearest_O's_metals": "In at 2.09 Å (6 O), In at 2.21 Å (6 O), In at 2.49 Å (6 O)", "Bader_charge_e": 0.59}], "atoms_within_3.5_Å_of_the_moving_H_xyz": "H 0.00 0.00 0.00; O 0.10 1.07 0.57; O -0.19 -0.69 -1.04; In 0.12 1.37 -1.62; In -0.22 0.98 2.63; In -2.85 0.32 0.15; O 2.29 -1.75 -0.47; Ti 1.14 -2.11 -1.75; O -2.04 1.65 -1.48; O -2.07 -2.00 0.92; O 2.57 1.25 -1.35; In -1.75 -2.34 -1.26; In -0.18 -2.65 1.76; O -0.83 -0.98 3.00; O -0.01 -3.24 -0.47; O -2.38 0.97 2.10", "imaginary_wavenumber_cm⁻¹": 1223}, "end": {"hydrogen_is": "a hydroxyl", "hydrogen": [{"nearest_O_Å": 0.968, "next_O_Å": 2.32, "between_those_O_Å": 2.83, "nearest_O's_metals": "Ti at 2.17 Å (6 O), In at 2.18 Å (6 O), In at 2.32 Å (6 O)", "Bader_charge_e": 0.56}]}, "end_over_the_start_eV": {"r²SCAN": 0.09, "HSE06": 0.08, "DD-PBE0": 0.08, "HISS": 0.06, "HSE06, relaxed": 0.1}, "barrier_eV": {"r²SCAN": 0.78, "HSE06": 0.79, "DD-PBE0": 0.79, "HISS": 0.83, "HSE06, relaxed": 0.8}, "barrier's_range_across_methods": {"eV": 0.04, "percent_of_their_mean": 5}, "zero-point_change_eV": -0.13, "rates": {"100 °C": {"prefactor_THz": 7300.0, "log10_of_the_rate_per_second": {"r²SCAN": 5.3, "HSE06": 5.2, "DD-PBE0": 5.2, "HISS": 4.7, "HSE06, relaxed": 5.1}, "range_in_decades": 0.6, "H's_rate_over_D's": 6.7}, "250 °C": {"prefactor_THz": 1500.0, "log10_of_the_rate_per_second": {"r²SCAN": 7.6, "HSE06": 7.6, "DD-PBE0": 7.5, "HISS": 7.2, "HSE06, relaxed": 7.5}, "range_in_decades": 0.4, "H's_rate_over_D's": 3.3}, "400 °C": {"prefactor_THz": 730.0, "log10_of_the_rate_per_second": {"r²SCAN": 9.0, "HSE06": 9.0, "DD-PBE0": 8.9, "HISS": 8.7, "HSE06, relaxed": 8.9}, "range_in_decades": 0.3, "H's_rate_over_D's": 2.5}}}]}, {"charge": "−1", "start": {"hydrogen_is": "H on metal", "hydrogen": [{"nearest_O_Å": 2.516, "its_metals": "In at 1.96 Å (5 O), In at 2.17 Å (5 O)", "Bader_charge_e": -0.52}]}, "search": "22 relaxations at neighbouring places, 18 NEBs and 16 saddles", "ionising": "It can give electrons to the conduction band, as it becomes a hydroxyl. In r²SCAN the lowest such way found has its top 1.32 eV over the start. That is only an upper bound, and has no rate, since the band lies well over its true edge at this k-point.", "hops": [{"hop": "H moves among the metals", "saddles_on_the_way": 2, "H_moves_Å": [4.9], "film's_change": {"furthest_move": "O by 1.29 Å", "move_over_0.5_Å": "5 O and 1 In", "bonds_broken": "5 In–O", "bonds_made": "4 In–O"}, "saddle": {"its_unstable_mode_moves_most": "H", "hydrogen": [{"nearest_O_Å": 2.036, "its_metals": "In at 1.72 Å (5 O)", "Bader_charge_e": -0.3}], "atoms_within_3.5_Å_of_the_moving_H_xyz": "H 0.00 0.00 0.00; In 0.45 -0.61 1.54; O 0.19 -0.94 -1.80; O 0.17 1.86 1.64; In 1.43 2.32 0.04; O -1.66 -0.40 2.20; O 2.11 -1.80 0.66; O 2.44 0.97 -1.17; Ti 1.24 0.33 -2.60; In -1.93 1.62 1.44; O 0.15 1.85 -2.48; O -2.03 2.38 -0.49; In 1.67 -2.37 -1.31", "imaginary_wavenumber_cm⁻¹": 117}, "end": {"hydrogen_is": "H on metal", "hydrogen": [{"nearest_O_Å": 2.359, "its_metals": "In at 1.73 Å (5 O)", "Bader_charge_e": -0.34}]}, "end_over_the_start_eV": {"r²SCAN": 0.85, "HSE06": 0.74, "DD-PBE0": 0.75, "HISS": 0.65}, "barrier_eV": {"r²SCAN": 1.01, "HSE06": 0.93, "DD-PBE0": 0.93, "HISS": 0.86, "HSE06, relaxed": 0.9}, "barrier's_range_across_methods": {"eV": 0.15, "percent_of_their_mean": 17}, "zero-point_change_eV": 0.02, "rates": {"100 °C": {"prefactor_THz": 9.3, "log10_of_the_rate_per_second": {"r²SCAN": -0.7, "HSE06": 0.5, "DD-PBE0": 0.5, "HISS": 1.3, "HSE06, relaxed": 0.8}, "range_in_decades": 2.1, "H's_rate_over_D's": 0.9}, "250 °C": {"prefactor_THz": 12.0, "log10_of_the_rate_per_second": {"r²SCAN": 3.3, "HSE06": 4.2, "DD-PBE0": 4.2, "HISS": 4.8, "HSE06, relaxed": 4.4}, "range_in_decades": 1.5, "H's_rate_over_D's": 1.0}, "400 °C": {"prefactor_THz": 14.0, "log10_of_the_rate_per_second": {"r²SCAN": 5.6, "HSE06": 6.2, "DD-PBE0": 6.2, "HISS": 6.7, "HSE06, relaxed": 6.4}, "range_in_decades": 1.1, "H's_rate_over_D's": 1.0}}, "notes": ["At the end, relaxing in HSE06 led to another structure, with a move of 0.8 Å, so that has no value."]}, {"hop": "H moves among the metals", "saddles_on_the_way": 4, "H_moves_Å": [4.6], "film's_change": {"furthest_move": "O by 1.62 Å", "move_over_0.5_Å": "5 O and 1 In", "bonds_broken": "9 In–O", "bonds_made": "6 In–O"}, "saddle": {"its_unstable_mode_moves_most": "H", "hydrogen": [{"nearest_O_Å": 1.816, "its_metals": "In at 1.71 Å (5 O)", "Bader_charge_e": -0.32}], "atoms_within_3.5_Å_of_the_moving_H_xyz": "H 0.00 0.00 0.00; In 1.28 0.48 1.03; O -0.82 -0.65 -1.49; Ti 0.72 -1.97 -1.06; In 0.20 2.05 -1.40; O 0.07 2.39 0.78; O 2.29 -1.14 -0.30; O -2.52 0.19 0.63; O -0.10 -0.64 2.55; O 2.18 1.43 -1.08; O 0.02 -2.87 0.29; Ti -2.62 -0.14 -1.22; O -2.01 1.93 -1.31; In -2.18 2.33 0.87; In -2.26 -0.63 2.57", "imaginary_wavenumber_cm⁻¹": 182}, "end": {"hydrogen_is": "H on metal", "hydrogen": [{"nearest_O_Å": 2.301, "its_metals": "In at 1.83 Å (5 O), In at 1.94 Å (4 O)", "Bader_charge_e": -0.41}]}, "end_over_the_start_eV": {"r²SCAN": 0.34, "HSE06": 0.26, "DD-PBE0": 0.26, "HISS": 0.2, "HSE06, relaxed": 0.25}, "barrier_eV": {"r²SCAN": 1.47, "HSE06": 1.47, "DD-PBE0": 1.47, "HISS": 1.57, "HSE06, relaxed": 1.45}, "barrier's_range_across_methods": {"eV": 0.12, "percent_of_their_mean": 8}, "zero-point_change_eV": -0.02, "rates": {"100 °C": {"prefactor_THz": 48.0, "log10_of_the_rate_per_second": {"r²SCAN": -6.2, "HSE06": -6.1, "DD-PBE0": -6.2, "HISS": -7.5, "HSE06, relaxed": -5.9}, "range_in_decades": 1.6, "H's_rate_over_D's": 0.9}, "250 °C": {"prefactor_THz": 56.0, "log10_of_the_rate_per_second": {"r²SCAN": -0.4, "HSE06": -0.4, "DD-PBE0": -0.4, "HISS": -1.3, "HSE06, relaxed": -0.2}, "range_in_decades": 1.1, "H's_rate_over_D's": 1.0}, "400 °C": {"prefactor_THz": 61.0, "log10_of_the_rate_per_second": {"r²SCAN": 2.8, "HSE06": 2.8, "DD-PBE0": 2.8, "HISS": 2.1, "HSE06, relaxed": 3.0}, "range_in_decades": 0.9, "H's_rate_over_D's": 1.0}}}]}], "note_on_the_runs": "A run of rough relaxations has up to four, with the time of all and the steps of the longest.", "run_times": ["rough r²SCAN relaxations of a search, in our DFT code, 11 runs (156 atoms): 106 to 1,542 s each on 4 vCPUs (AMD EPYC, Intel Xeon).", "rough r²SCAN bands, with their saddles and descents, in our DFT code, 41 runs (156 atoms): 248 to 4,726 s each on 4 vCPUs (AMD EPYC, AMD EPYC 9755, Intel Xeon).", "r²SCAN saddle search and single point, in our DFT code, 6 runs (156 atoms): 241 to 1,914 s each on 8 vCPUs (AMD EPYC, Intel Xeon).", "single points in HSE06, DD-PBE0, HISS, with the search for lower states, in our DFT code, 10 runs (156 atoms): 41 to 48 s each on one H100.", "HSE06 saddle search and single point, in our DFT code, 5 runs (156 atoms): 30 to 35 s each on one H100.", "r²SCAN relaxation and single point, in our DFT code, 5 runs (156 atoms): 201 to 848 s each on 8 vCPUs (AMD EPYC, Intel Xeon).", "HSE06 relaxation and single point, in our DFT code, 5 runs (156 atoms): 23 to 32 s each on one H100.", "the whole cell's rough r²SCAN force constants, by finite differences, in our DFT code, 9 runs (156 atoms): 142 to 187 s each on one H100.", "single points in r²SCAN, HSE06, DD-PBE0, HISS, with the search for lower states, in our DFT code, 4 runs (156 atoms): 44 to 74 s each on one H100."]}